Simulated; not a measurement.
{"formula": "C4H4Br4O4Pb3", "space_group": "Pbcn", "property": "refractive index and optical absorption", "method": {"name": "r²SCAN+rVV10 by independent particles, moved to HSE06's gap, without excitons, local fields, phonons or spin–orbit coupling", "program": "dft", "known_error": "In our tests on 54 crystals with direct gaps over 1.2 eV, it missed the refractive index measured below the gap by 3% on average, while Abbe numbers were about a quarter too high, and absorption near the edge was often only half the measured."}, "notes": ["If p, d or f levels of Pb form a band edge, spin–orbit coupling mixes them, which can shrink the spread between polarisations.", "The onsets share the error of HSE06's gap. In our tests on ten halides of Tl or Pb, HSE06 without spin–orbit coupling missed the measured gap by 0.3 eV on average, either way.", "In our tests on five halides of Tl or Pb, HSE06's gap with the coupling was 0.4 to 1.0 eV narrower than the measured one.", "Coordinates of k are in the reciprocal axes of the conventional cell.", "The remaining notes are on the crystal's structure and ground state.", "The gap in r²SCAN+rVV10 is typically 20 to 30% too narrow, by our tests.", "With spin–orbit coupling a gap in r²SCAN+rVV10 is usually too narrow, so it needn't be nearer the real one than the gap without."], "caution": "Some of these results are doubtful; see the notes after them.", "values": {"refractive_index_at_long_wavelengths": 2.11, "electronic_permittivity": 4.45, "refractive_index_at_589_nm": 2.19, "refractive_index_at_589_nm_by_polarisation": {"along a": 2.19, "along b": 2.19, "along c": 2.21}, "birefringence_at_long_wavelengths": 0.012, "birefringence_at_589_nm": 0.021, "abbe_number": 18, "onset_of_direct_absorption_at_1_per_μm_eV": 4.2, "onset_above_band_gap_eV": 0.06, "onset_of_direct_absorption_at_10_per_μm_eV": 4.39, "direct_absorption_at_589_nm_per_μm": 0, "efficiency_of_an_ideal_solar_cell_0.5_μm_thick_by_direct_absorption_percent": 0.0}, "structure": {"cell": {"a": 8.142, "b": 14.698, "c": 10.666}, "sites": [["Pb", "4c", 0, 0.015, 0.25], ["Pb", "8d", 0.1343, 0.2489, 0.5583], ["H", "8d", 0.0811, 0.4658, 0.3798], ["H", "8d", 0.0918, 0.4672, 0.6625], ["C", "8d", 0.0266, 0.4693, 0.1809], ["C", "8d", 0.1396, 0.3912, 0.152], ["O", "8d", 0.0838, 0.3191, 0.1044], ["O", "8d", 0.2077, 0.1014, 0.6758], ["Br", "8d", 0.1363, 0.0963, 0.989], ["Br", "8d", 0.2378, 0.3337, 0.8234]], "relaxed_in": "r²SCAN+rVV10", "starting_structure": "a measured one from the Crystallography Open Database"}, "measured": ["The measured optical gap is 3.71 eV, at an unstated temperature, from a Tauc plot of absorption, taken here to be of the form with space group Pbcn (Sun et al., Advanced Science, 2023).", "A measured optical gap includes the effect of vibrations, which usually narrow it, by as much as 1 eV in the widest gaps. The exciton's binding lowers it too, and only some calculations include that. It can lie above a calculated one where the gap is indirect or forbidden, or where it is read from a Tauc plot, which depends on the kind of transition that is assumed."], "ground_state": {"method": "r²SCAN+rVV10", "program": "dft", "energy_above_hull_meV_per_atom": 74, "magnetic_order": "none"}, "notes_on_the_results": {"notes": ["Every transition is moved up by 0.54 eV, which makes the least direct gap 4.19 eV, as in HSE06. The band gap in HSE06 is 4.14 eV, and without phonons nothing is absorbed between the two.", "The transition across r²SCAN+rVV10's least direct gap, at a point near k = (0.16, 0, 0.01), is allowed: its Kane energy 2|p|²/m is 1.23 eV, as a mean over polarisations (0.00 along a, 0.00 along b and 3.7 along c).", "Some polarisation reaches 1 per μm at 4.19 eV, and at 4.31 eV all of them do, a spread of 0.12 eV. By axis, it is first reached at 4.31 eV along a, 4.26 eV along b and 4.19 eV along c.", "Up to 11 eV, the mean ε₂, smoothed by 0.1 eV, has a peak of 7.0 at 5.6 eV.", "Spin–orbit coupling, which is left out, narrows the least direct gap by 0.65 eV, and may move the onsets by as much.", "The remaining notes are on the crystal's structure and ground state.", "The ground state's band edges weren't searched for again with spin–orbit coupling, so its gap with that may be too wide."]}, "run_times": {"this_property": ["HSE06 single point with band energies (76 atoms, 4 k-points, bands at 9 k-points): 66 s on 32 vCPUs (AMD EPYC).", "r²SCAN+rVV10 single point with independent-particle optics (76 atoms, 18 k-points, 484 bands, k·p interpolation between the k-points): 2.0 min on 16 vCPUs (AMD EPYC).", "r²SCAN+rVV10 single point with independent-particle optics (76 atoms, 18 k-points, 1 k-point for the optics, 140 empty bands): 73 s on 16 vCPUs (AMD EPYC).", "Together these used 87 vCPU-minutes."]}}